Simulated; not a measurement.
{"formula": "AgAu6In", "space_group": "Amm2", "property": "relaxed structure and formation energy", "method": {"name": "r²SCAN", "program": "dft", "known_error": "On alloys and other crystals with few anions or none in our tests, it missed measured formation enthalpies by 0.05 eV per atom and volumes by 1.5% on average. Its competing phases and elements may have used any of our builds. Put on one zero, their energies agreed within 0.13 meV per atom in nine of ten, but about one magnetic run in fifty ended in another state."}, "notes": ["A learned potential took the relaxation's first steps, and DFT finished it. No distortion of lower symmetry was looked for, except any that an order of spins or orbitals brings, so the crystal may be unstable against one.", "The values with spin–orbit coupling rest on a further run, with no atom moved. All the others leave it out.", "The hull is built from a list of measured and predicted phases of these elements, in the same method. Most of those were relaxed by a learned potential and then loosely by DFT, which in a few left the potential's cell as it was.", "In our tests the cohesive energies of 22 transition metals missed by 0.4 eV per atom on average, and a compound carries its elements' errors in proportion.", "The states at the Fermi level are averaged over about 0.1 eV.", "A label such as Au1 counts that element's sites, in the structure's order.", "The formation energy is relative to fcc Ag, fcc Au and tetragonal In.", "Our list of phases has no other structure of this formula, so none was compared."], "values": {"formation_energy_eV_per_atom": -0.084, "energy_above_hull_meV_per_atom": 16, "cohesive_energy_eV_per_atom": 3.31, "band_gap_eV": 0.0, "states_at_fermi_level_per_eV_per_atom": 0.28, "unenhanced_sommerfeld_coefficient_mJ_per_K2_per_mol_of_atoms": 0.66, "density_g_per_cm3": 16.26, "volume_Å3_per_atom": 17.92, "magnetic_order": "none", "formation_energy_with_spin_orbit_eV_per_atom": -0.083, "band_gap_with_spin_orbit_eV": 0.0, "states_at_fermi_level_with_spin_orbit_per_eV_per_atom": 0.3, "dimensions_of_bonding": 3, "is_polar": true, "nearest_neighbours_Å": {"Ag–Au": 2.89, "Au–In": 2.91}, "neighbours": {"Ag": "10 Au at 2.89 to 2.98 Å and 2 In at 3.01 Å [cuboctahedron]", "Au1": "2 In at 2.92 Å and 10 Au (2 at 2.93, 2 at 2.95 and 6 at 2.96 Å) [cuboctahedron]", "Au2": "2 Ag at 2.90 Å and 10 Au at 2.93 to 2.96 Å [cuboctahedron]", "Au3": "2 In at 2.91 Å, 8 Au at 2.92 to 2.96 Å and 2 Ag at 2.92 and 2.98 Å [cuboctahedron]", "Au4": "2 Ag at 2.89 Å, 8 Au (2 at 2.92, 1 at 2.95 and 5 at 2.96 Å) and 2 In at 2.93 and 2.97 Å [cuboctahedron]", "In": "10 Au at 2.91 to 2.97 Å and 2 Ag at 3.01 Å [cuboctahedron]"}, "lowest_mixture_of_other_formulas": [{"formula": "AgAu3", "space_group": "Pm-3m", "share_of_atoms": 0.5, "formation_energy_eV_per_atom": -0.06, "structure_is_from": "the Materials Project"}, {"formula": "Au10In3", "space_group": "P6_3/m", "share_of_atoms": 0.464, "formation_energy_eV_per_atom": -0.131, "structure_is_from": "the Materials Project"}, {"formula": "AuIn", "space_group": "Cmcm", "share_of_atoms": 0.036, "formation_energy_eV_per_atom": -0.28, "structure_is_from": "our own calculations"}], "energy_above_that_mixture_meV_per_atom": 16}, "structure": {"cell": {"a": 4.115, "b": 8.311, "c": 8.385}, "sites": [["Ag", "2a", 0, 0, 0], ["Au", "2a", 0, 0, 0.4919], ["Au", "2b", 0.5, 0, 0.2438], ["Au", "4d", 0, 0.248, 0.743], ["Au", "4e", 0.5, 0.2447, 0.9897], ["In", "2b", 0.5, 0, 0.7382]], "relaxed_in": "r²SCAN", "before_relaxation": {"source": "a calculated one from the Alexandria database", "space_group": "Amm2", "cell": {"a": 4.281, "b": 8.09, "c": 8.527}, "sites": [["Ag", "2a", 0, 0, 0], ["Au", "2a", 0, 0, 0.4939], ["Au", "2b", 0.5, 0, 0.2435], ["Au", "4d", 0, 0.2494, 0.7457], ["Au", "4e", 0.5, 0.2468, 0.992], ["In", "2b", 0.5, 0, 0.7411]]}}, "notes_on_the_results": {"notes": ["The relaxed crystal is itself among the listed phases, one from Alexandria.", "No lower state came from starting with parallel spins."]}, "run_times": {"relaxation_and_ground_state": ["The learned potential PET-MAD, first guess at the structure, which DFT may not use (8 atoms): 14 s on 4 vCPUs (AMD EPYC).", "r²SCAN single point, 5 runs (8 atoms): from 14 s (216 k-points, spin-polarised, light settings) to 34 s (600 k-points) on 4 vCPUs (AMD EPYC), summing to 96 s.", "r²SCAN relaxation, 2 runs (8 atoms): 15 s (250 k-points, 8 steps) and 16 s (600 k-points, 5 steps) on 16 vCPUs (AMD EPYC).", "r²SCAN single point with band energies (8 atoms, 300 k-points, bands at 240 k-points): 19 s on 16 vCPUs (AMD EPYC).", "r²SCAN single point with density of states (8 atoms, 128 k-points, 1,024-point k-mesh for the density of states): 20 s on 4 vCPUs (AMD EPYC).", "r²SCAN+SOC single point with density of states (8 atoms, 128 k-points, 1,024-point k-mesh for the density of states): 38 s on 16 vCPUs (AMD EPYC).", "Together these used 32 vCPU-minutes."]}}